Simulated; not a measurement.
{"formula": "LuCuAs2", "space_group": "P4/nmm", "property": "surface energy and work function", "of": {"face": "(0 0 1)", "termination": "half a plane of As, with Lu at 2.27 Å beneath it as cut"}, "method": {"name": "r²SCAN on a slab", "program": "dft", "known_error": "In our r²SCAN tests, work functions were 0.2 eV too low on average and up to 0.7 (37 faces of 16 crystals), and five elements' mean surface energies within 21% of measurement; compounds' are untested."}, "notes": ["The surface stress is rough: in our test on one face of a metal, it went from 0.8 to 1.9 N/m with the mesh and the thickness.", "The cut leaves half of one plane on each side, and a face that ends in a whole plane can have very different values.", "The cut breaks 27.2 Lu–As (2.97 Å) and 13.6 As–As (2.71 Å) bonds per nm², for the two new faces together.", "The slab is bare and stoichiometric. A learned potential (PET-OMat) chose its cut and starting positions, from which r²SCAN relaxed it. A reconstruction may have been missed, and no other thickness was tried."], "values": {"surface_energy_J_per_m2": 0.99, "work_function_eV": 5.08, "tensile_surface_stress_averaged_over_directions_N_per_m": 0.1, "outer_atoms_move_out_from_slab_middle_A": {"As": {"least": -0.25, "greatest": 0.11}}}, "structure": {"origin_choice": 2, "cell": {"a": 3.835, "c": 9.731}, "sites": [["Lu", "2c", 0.25, 0.25, 0.2667], ["Cu", "2a", 0.75, 0.25, 0], ["As", "2b", 0.75, 0.25, 0.5], ["As", "2c", 0.25, 0.25, 0.8367]], "relaxed_in": "r²SCAN", "starting_structure": "a calculated one from the Materials Project", "slab": {"atoms": 32, "thickness_A": 19.5, "surface_cell": {"a": 3.84, "b": 7.67, "gamma": 90.0}}}, "ground_state": {"method": "r²SCAN", "program": "dft", "energy_above_hull_meV_per_atom": 6, "magnetic_order": "none"}, "run_times": {"this_property": ["The learned potential PET-OMat, first guess at the structure, which DFT may not use (8 atoms): 9 s on 4 vCPUs (Intel Xeon).", "The learned potential PET-OMat, screening and relaxations of candidate slabs, 3 runs (at most 112 atoms): from 28 s (1 face) to 3.4 min (12 faces) on 16 vCPUs (AMD EPYC), summing to 4.5 min.", "r²SCAN relaxation in a fixed cell, 3 runs (cell with vacuum): from 46 s (24 atoms, 40 k-points, 7 steps) to 65 s (32 atoms, 30 k-points, 8 steps) on 16 vCPUs (AMD EPYC), summing to 2.9 min.", "r²SCAN single point, 4 runs: from 29 s (16 atoms, 840 k-points) to 1.8 min (24 atoms, 90 k-points, cell with vacuum) on 16 vCPUs, summing to 4.0 min.", "r²SCAN single point, 2 runs (8 atoms): 30 s (1,530 k-points) and 68 s (1,650 k-points) on 4 vCPUs (AMD EPYC).", "Together these used 3.2 vCPU-hours.", "These runs were for 3 cuts of its faces together."]}}